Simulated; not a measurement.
{"series": "Ca on Ba's site in different crystals", "what_changes": "the host, in order of its band gap", "about": "These values are gathered from the members' own records, and the series may have further members that aren't given here. A pair of members is compared in the methods that have both. The methods disagree on it if two put it in opposite orders, each by more than any stated margin, and it's otherwise too close to tell if one is within that margin. Signs are counted likewise. A percentage is null where the mean size is within the margin. Agreement between methods doesn't show that they're right.", "quantities": [{"quantity": "the donor level, at which it stops being positive, in eV below the conduction-band bottom", "methods_and_checks": ["Each member is one guest atom in a supercell at one k-point, corrected for the cell's size, and usually by a larger cell in r²SCAN, which in narrow gaps has four. With VASP its structures were searched for in PBEsol and relaxed in r²SCAN, with rVV10 where that is named. The hybrids HSE06 and DD-RSH-CAM, in our DFT code, start mainly from those and from each other's, and r²SCAN's levels are set against HSE06's band edges, so the three aren't independent. Spin–orbit coupling is left out. Where an element has several sites, members may be on different ones. A value that isn't settled is left out, and the members' own records have further doubts. On 104 measured levels r²SCAN was 14% of the gap off on average, which passed our mark. It missed on 3d metals on a site and in Ge. On 105 measured levels HSE06 was 13% of the gap off on average, which passed our mark. It missed on 3d metals on a site, on interstitials and in Ge. On 98 measured levels DD-RSH-CAM was 16% of the gap off on average, which passed our mark. It missed on 3d metals on a site, on interstitials, in Ge, on single acceptors, on interstitial hydrogen and on 3d metals. The tests of the method as it's run here weren't blind: the calculation, and our rules for which values count, were refined after results on those cases had been seen, though nothing was fitted to them. In earlier blind tests against measurement, all three passed our mark on hydrogen and missed it on single donors, and r²SCAN passed it on 3d metals and missed it on single acceptors. A level in the gap is never negative, so the tally of signs says nothing here."], "members": [{"member": "BaTiO3 (P4mm)", "note": "It is (+2/0) in each method. The host is probably unstable at 0 K.", "r²SCAN": 2.87, "HSE06": 2.74, "DD-RSH-CAM": 3.12}, {"member": "BaTiO3 (R3m)", "note": "It is (+2/0) in r²SCAN and HSE06. It is (+3/0) in DD-RSH-CAM.", "r²SCAN": 3.35, "HSE06": 3.34, "DD-RSH-CAM": 3.76}], "agreement": {"margin": 0.05, "all methods": {"on_each_member's_sign": {"agree": 2, "disagree": 0}, "on_each_pair's_order": {"agree": 1, "disagree": 0}}, "HSE06 against r²SCAN": {"on_each_member's_sign": {"agree": 2, "disagree": 0}, "on_each_pair's_order": {"agree": 1, "disagree": 0}, "mean_difference": -0.07, "mean_absolute_difference_as_percent_of_the_mean_size": 2.3, "mean_absolute_difference_in_changes_between_members_as_percent_of_their_mean_size": 25.0}, "DD-RSH-CAM against r²SCAN": {"on_each_member's_sign": {"agree": 2, "disagree": 0}, "on_each_pair's_order": {"agree": 1, "disagree": 0}, "mean_difference": 0.33, "mean_absolute_difference_as_percent_of_the_mean_size": 10.6, "mean_absolute_difference_in_changes_between_members_as_percent_of_their_mean_size": 33.3}}}, {"quantity": "formation energy from the elements at 0 K, with the Fermi level in mid-gap, in eV", "methods_and_checks": ["The guest comes from its element at 0 K, and any atom that it replaces returns to its own, so no compound limits their chemical potentials. The Fermi level is in the middle of HSE06's gap, and each method has its own lowest charge there. The elements have r²SCAN's structures and magnetic orders in each method, but for weak moments and moves worth under 0.05 eV, and any change that r²SCAN found in a larger supercell is added in each. Unless it's noted otherwise, the r²SCAN and rev-vdW-DF2 values are VASP's, shifted by our DFT code's difference from it on single points in r²SCAN. The HSE06 value comes from the same code and supercells as its levels, with no dispersion forces. The rev-vdW-DF2 value comes from single points in VASP on r²SCAN's structures and spins, at each charge within 0.5 eV of the lowest in r²SCAN. HSE06's and rev-vdW-DF2's formation energies haven't been checked against measurements."], "members": [{"member": "BaTiO3 (P4mm)", "note": "The host is probably unstable at 0 K.", "r²SCAN": 0.24, "HSE06": 0.18, "rev-vdW-DF2": 0.33}, {"member": "BaTiO3 (R3m)", "r²SCAN": 0.33, "HSE06": 0.28, "rev-vdW-DF2": 0.41}], "agreement": {"margin": 0.1, "all methods": {"on_each_member's_sign": {"agree": 2, "disagree": 0}, "on_each_pair's_order": {"agree": 0, "disagree": 0, "too_close_to_tell": 1}}, "HSE06 against r²SCAN": {"on_each_member's_sign": {"agree": 2, "disagree": 0}, "on_each_pair's_order": {"agree": 0, "disagree": 0, "too_close_to_tell": 1}, "mean_difference": -0.055, "mean_absolute_difference_as_percent_of_the_mean_size": 19.3, "mean_absolute_difference_in_changes_between_members_as_percent_of_their_mean_size": null}, "rev-vdW-DF2 against r²SCAN": {"on_each_member's_sign": {"agree": 2, "disagree": 0}, "on_each_pair's_order": {"agree": 0, "disagree": 0, "too_close_to_tell": 1}, "mean_difference": 0.085, "mean_absolute_difference_as_percent_of_the_mean_size": 29.8, "mean_absolute_difference_in_changes_between_members_as_percent_of_their_mean_size": null}}}]}